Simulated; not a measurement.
{"formula": "ZnFe2O4", "space_group": "Fd-3m", "property": "the electronic and static permittivities, Born charges and optical vibrations at Γ", "method": {"name": "the dielectric response, starting from the crystal as relaxed in r²SCAN+rVV10", "program": "our DFT code", "run_in": "PBEsol+U", "as_run": ["Perturbation theory here doesn't take r²SCAN+rVV10 with spin, so the crystal was relaxed again in PBEsol+U, with a U of 3.5 eV on Fe. Its cell is then 1.3% larger, and its gap on the k-mesh is 1.60 eV."], "in_general": "Perturbation theory gives the electronic permittivity and Born charges, without dispersion corrections. Where it can't take the ground state's functional, the crystal is relaxed in another. Harmonic vibrations give the ions' part. Against measurements, r²SCAN's electronic permittivity was typically 5% off (HSE06's 2%), at worst 31% high or 66% low, and the top frequency 3%. Across 120 crystals, r²SCAN's static permittivity was typically 4% off below 20, and 21% above. Our DFT code gives the electrons' response and force constants. A repeat uses VASP. Our own scripts take slopes where VASP gives only forces or Berry phases, impose symmetry and sum rules, find the modes, and apply Gonze and Lee's formulas.", "caveats": ["In our tests on other crystals, without a U, PBEsol's electronic permittivity was typically 10% above measurement, and more at narrow gaps."]}, "notes": ["Our DFT code calculated the response to a field and the vibrations at Γ by perturbation theory in PBEsol+U, for the relaxed crystal, in its magnetic order and averaged over that order's domains."], "structure": {"origin_choice": 2, "cell": {"a": 8.4}, "sites": [["Zn", "8a", 0.125, 0.125, 0.125], ["Fe", "16d", 0.5, 0.5, 0.5], ["O", "32e", 0.2601, 0.2601, 0.2601]], "relaxed_in": "r²SCAN+rVV10", "starting_structure": "a measured one from the Crystallography Open Database"}, "values": {"electronic_permittivity": 6.46, "static_permittivity": 18.7, "refractive_index": 2.542, "birefringence": 0, "lowest_optical_vibration_at_Γ_in_cm⁻¹": 111, "highest_vibration_at_Γ_without_the_longitudinal_shift_in_cm⁻¹": 633, "highest_vibration_at_Γ_with_the_longitudinal_shift_in_cm⁻¹": 633}, "notes_on_the_results": {"notes": ["Perturbation theory here doesn't take r²SCAN+rVV10 with spin, so the crystal was relaxed again in PBEsol+U, with a U of 3.5 eV on Fe. Its cell is then 1.3% larger, and its gap on the k-mesh is 1.60 eV. In our tests on other crystals, without a U, PBEsol's electronic permittivity was typically 10% above measurement, and more at narrow gaps.", "Electronic permittivity ε∞, with the ions held: 6.46. Well below the gap and above the vibrations, the mean gives a refractive index of 2.542.", "Born charges in e, as means over directions: Zn +2.45, Fe +3.60 (principal values +2.95, +2.95 and +4.91), O −2.41.", "Static permittivity, with the ions free and the cell held: 18.7. Of the 12.2 that the ions add to the mean, 6.04 comes from the vibration at 337 cm⁻¹ (kinetic energy 53% O and 44% Fe) and 5.60 from that at 307 cm⁻¹ (55% Fe, 26% O and 19% Zn). The lowest vibration that adds 0.1 or more is at 156 cm⁻¹ (50% Zn, 39% Fe and 11% O), and adds 0.11. The polar vibrations' mean frequency, weighted by what each adds and taken over inverse squares, is 321 cm⁻¹.", "Optical vibrations at Γ, without the longitudinal shift, in cm⁻¹: 111 (×3), 156* (×3), 170 (×3), 200 (×2), 307* (×3), 310 (×3), 337* (×3), 341 (×2), 350 (×3), 389, 425 (×3), 462 (×2), 502* (×3), 547 (×3), 615, 633. Those marked * are infrared-active. The lowest one's kinetic energy is 93% Fe, and the highest one's 100% O. With the field that a long polar wave brings, the polar vibrations reach 586 cm⁻¹ at most, so the highest frequency is still the 633 of one that isn't polar."]}, "run_times": {"this_calculation": ["Our DFT code, PBEsol+U single point, 2 runs (28 atoms, spin-polarised): 40 s (36 k-points) and 75 s (150 k-points) on 4 vCPUs.", "Our DFT code, PBEsol+U relaxation (28 atoms, 36 k-points, spin-polarised, 5 steps): 72 s on 16 vCPUs (Intel Xeon).", "Our DFT code, PBEsol+U single point with band energies, 2 runs (28 atoms, 150 k-points, spin-polarised): 35 s (bands at 14 k-points) and 59 s (bands at 65 k-points) on 16 vCPUs (AMD EPYC).", "Our DFT code, PBEsol+U DFPT Γ-point phonons, permittivity and Born charges with their ground state (28 atoms, 64 k-points, 64-point k-mesh for the field's response in a reduced basis, spin-polarised): 32 min on 16 vCPUs (AMD EPYC).", "Together these used 9.4 vCPU-hours."]}}